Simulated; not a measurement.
{"formula": "Ca2Pd5Ga5", "space_group": "Pmmm", "property": "relaxed structure and formation energy", "method": {"name": "r²SCAN", "program": "dft", "known_error": "On alloys and other crystals with few anions or none in our tests, it missed measured formation enthalpies by 0.05 eV per atom and volumes by 1.5% on average. Its competing phases and elements may have used any of our builds. Put on one zero, their energies agreed within 0.13 meV per atom in nine of ten, but about one magnetic run in fifty ended in another state."}, "notes": ["A learned potential took the relaxation's first steps, and DFT finished it. No distortion of lower symmetry was looked for, except any that an order of spins or orbitals brings, so the crystal may be unstable against one.", "The hull is built from a list of measured and predicted phases of these elements, in the same method. Most of those were relaxed by a learned potential and then loosely by DFT, which in a few left the potential's cell as it was.", "In our tests the cohesive energies of 22 transition metals missed by 0.4 eV per atom on average, and a compound carries its elements' errors in proportion.", "The states at the Fermi level are averaged over about 0.1 eV.", "A label such as Ca1 counts that element's sites, in the structure's order.", "The formation energy is relative to fcc Ca, fcc Pd (ferromagnetic in r²SCAN, unlike the real metal; the moments lower that metal by about 10 meV per Pd atom) and α-Ga.", "Our list of phases has no other structure of this formula, so none was compared."], "values": {"formation_energy_eV_per_atom": -0.708, "energy_above_hull_meV_per_atom": 55, "cohesive_energy_eV_per_atom": 3.95, "band_gap_eV": 0.0, "states_at_fermi_level_per_eV_per_atom": 0.37, "unenhanced_sommerfeld_coefficient_mJ_per_K2_per_mol_of_atoms": 0.87, "density_g_per_cm3": 7.49, "volume_Å3_per_atom": 17.75, "magnetic_order": "none", "dimensions_of_bonding": 3, "is_polar": false, "nearest_neighbours_Å": {"Pd–Ga": 2.55, "Ca–Pd": 2.92}, "neighbours": {"Ca1": "6 Pd (2 at 2.92 and 4 at 3.09 Å) and 12 Ga (4 at 3.41 and 8 at 3.51 Å)", "Ca2": "10 Pd (2 at 3.15, 4 at 3.22 and 4 at 3.41 Å) and 8 Ga at 3.36 Å", "Pd1": "4 Ga at 2.62 Å, 4 Pd at 2.78 Å and 4 Ca at 3.41 Å", "Pd2": "4 Ga at 2.55 Å, 4 Pd (2 at 2.78 and 2 at 3.00 Å) and 3 Ca (1 at 2.92 and 2 at 3.22 Å)", "Pd3": "6 Ga (2 at 2.63 and 4 at 2.65 Å), 3 Pd (2 at 3.00 and 1 at 3.12 Å) and 3 Ca (2 at 3.09 and 1 at 3.15 Å)", "Ga1": "4 Pd at 2.63 Å, 4 Ga at 2.80 Å and 4 Ca at 3.41 Å [distorted icosahedron]", "Ga2": "5 Pd (2 at 2.55, 1 at 2.62 and 2 at 2.65 Å), 3 Ga (1 at 2.65, 1 at 2.69 and 1 at 2.80 Å) and 4 Ca (2 at 3.36 and 2 at 3.51 Å) [distorted icosahedron]"}, "lowest_mixture_of_other_formulas": [{"formula": "CaPd3Ga2", "space_group": "Imma", "share_of_atoms": 0.667, "formation_energy_eV_per_atom": -0.818, "structure_is_from": "our own calculations"}, {"formula": "CaPdGa3", "space_group": "Cmcm", "share_of_atoms": 0.278, "formation_energy_eV_per_atom": -0.653, "structure_is_by_analogy": true}, {"formula": "PdGa", "space_group": "P2_13", "share_of_atoms": 0.056, "formation_energy_eV_per_atom": -0.656, "structure_is_from": "the Materials Project"}], "energy_above_that_mixture_meV_per_atom": 55}, "structure": {"cell": {"a": 4.23, "b": 5.34, "c": 9.427}, "sites": [["Ca", "1a", 0, 0, 0], ["Ca", "1g", 0, 0.5, 0.5], ["Pd", "1d", 0.5, 0, 0.5], ["Pd", "2q", 0, 0, 0.3093], ["Pd", "2r", 0, 0.5, 0.1653], ["Ga", "1f", 0.5, 0.5, 0], ["Ga", "4v", 0.5, 0.2523, 0.2613]], "relaxed_in": "r²SCAN", "before_relaxation": {"source": "a calculated one from the Alexandria database", "space_group": "Pmmm", "cell": {"a": 4.277, "b": 5.361, "c": 9.578}, "sites": [["Ca", "1a", 0, 0, 0], ["Ca", "1g", 0, 0.5, 0.5], ["Pd", "1d", 0.5, 0, 0.5], ["Pd", "2q", 0, 0, 0.3085], ["Pd", "2r", 0, 0.5, 0.1649], ["Ga", "1f", 0.5, 0.5, 0], ["Ga", "4v", 0.5, 0.2532, 0.2635]]}}, "notes_on_the_results": {"notes": ["No lower state came from starting with parallel spins."]}, "run_times": {"relaxation_and_ground_state": ["The learned potential PET-MAD, first guess at the structure, which DFT may not use (12 atoms): 9 s on 4 vCPUs (Intel Xeon).", "r²SCAN single point, 4 runs (12 atoms): from 15 s (150 k-points, light settings) to 29 s (150 k-points, spin-polarised, light settings) on 4 vCPUs (Intel Xeon), summing to 1.7 min.", "r²SCAN single point (12 atoms, 432 k-points): 8 s on 16 vCPUs (AMD EPYC).", "r²SCAN relaxation, 2 runs (12 atoms): 13 s (180 k-points, 6 steps) and 17 s (432 k-points, 4 steps) on 16 vCPUs.", "r²SCAN single point with band energies (12 atoms, 210 k-points, bands at 210 k-points): 16 s on 16 vCPUs (Intel Xeon).", "Together these used 22 vCPU-minutes."]}}